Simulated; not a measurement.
{"series": "Single H atoms in oxygen vacancies in amorphous In–Ga–Zn oxide (In:Ga:Zn = 3:2:1)", "what_changes": "the site, named by the metals about the O that was taken out", "about": "These values are gathered from the members' own records, and the series may have further members that aren't given here. A pair of members is compared in the methods that have both. The methods disagree on it if two put it in opposite orders, each by more than any stated margin, and it's otherwise too close to tell if one is within that margin. Signs are counted likewise. A percentage is null where the mean size is within the margin. Agreement between methods doesn't show that they're right.", "quantities": [{"quantity": "the level (+1/−1) from the conduction edge, in eV", "methods_and_checks": ["Plane-wave PAW DFT, in periodic amorphous cells of about 72 metal atoms that a learned potential quenched and r²SCAN relaxed. r²SCAN found the structures, and the hybrids are single points there. DD-PBE0 has 1/ε∞ of exact exchange, and HISS is a double range-separated hybrid. \"HSE06, relaxed\" is no single point, but has each structure converged again in HSE06. At each charge DFT relaxed starting structures about the site, and for a full shell that stayed there a learned potential proposed more. The lowest form at the site was taken, which needn't be the lowest in the cell. Where hops were searched, it then settled, step by step, into any lower minimum that it reaches with its electrons kept, either over less than 0.2 eV or, if that minimum is no hop away, by a way no higher than its lowest hop. Values are for the settled form unless they say otherwise. Only forms with the H on metal were searched, and a hydroxyl beside trapped electrons may lie lower. Further electrons count as the defect's if a metal within 4.2 Å of the H has a good share of them, so their trap may be a new bond beside it. Some starts at −1 moved metals or an O by 1 to 3 Å to make room for one, and how fast such a form arises is unknown. The learned potential followed up only the first round of those starts, and only where that gave a new or lower form. A formation energy has the Fermi level at the conduction edge, counts O from ½O₂ and H from ½H₂ at rest, and has Kumagai and Oba's correction for a charge's images. A level (q/q′) is the Fermi level at which those charges tie. Levels are counted from the same method's conduction edge in the perfect cell, with its atoms at rest, so a negative one is in the gap and a positive one in the band. A site that has no such form, as one that traps nothing, has no value. From each method's conduction edge, 29 levels lay on average 0.57 eV higher in r²SCAN than in the RPA with G₀W₀'s edge, and 0.40 higher in HSE06 (19 and 14% of G₀W₀'s gap). DD-PBE0's and HISS's differed from the RPA's by 2 and 5% of it (root mean squares), though their gaps are 17% wider. In a larger sample r²SCAN's offset from the RPA was about 60% greater in Ga₂O₃ than in In-rich films, and HSE06's 35% (from seven and eight levels), so both probably understate a fall in levels with Ga. Shallow forms may ionise in a larger cell, and are commonest in films with little Ga. We found no measured thermodynamic level or formation energy of this defect in an amorphous film, so those and their trends with composition are unchecked. In crystalline ZnO, r²SCAN makes H on an O site a shallow donor, as is observed. Five of hydrogen's harmonic wavenumbers in crystalline ZnO and In₂O₃ were 5.3% from measured ones in r²SCAN (root mean square, with the stretches' anharmonicity taken out), which just misses our bar of 5%. This defect's two were 8% low and 5% high. HSE06's gap of amorphous InGaZnO₄ is 21% under measured ones, and DD-PBE0's and HISS's are 8 to 9% over."], "members": [{"member": "cell 1, site 154 (In3Ga)", "r²SCAN": 0.84, "HSE06": 0.62, "DD-PBE0": 0.27, "HISS": 0.37, "HSE06, relaxed": 0.57}, {"member": "cell 1, site 157 (In2GaZn)", "r²SCAN": 0.77, "HSE06": 0.58, "DD-PBE0": 0.23, "HISS": 0.31, "HSE06, relaxed": 0.53}, {"member": "cell 1, site 159 (In2Ga2)", "r²SCAN": 0.93, "HSE06": 0.74, "DD-PBE0": 0.38, "HISS": 0.46, "HSE06, relaxed": 0.68}, {"member": "cell 2, site 109 (In3Ga)", "note": "Its trapped form is shallow in r²SCAN.", "r²SCAN": 0.74, "HSE06": 0.67, "DD-PBE0": 0.34, "HISS": 0.53, "HSE06, relaxed": 0.62}, {"member": "cell 2, site 113 (In2Ga2)", "r²SCAN": 1.1, "HSE06": 0.94, "DD-PBE0": 0.59, "HISS": 0.69, "HSE06, relaxed": 0.92}, {"member": "cell 2, site 82 (In2Zn)", "note": "Its trapped form is shallow in r²SCAN.", "r²SCAN": 0.82, "HSE06": 0.65, "DD-PBE0": 0.29, "HISS": 0.34}, {"member": "cell 3, site 118 (In2Ga2)", "note": "Its trapped form is shallow in r²SCAN.", "r²SCAN": 0.91, "HSE06": 0.66, "DD-PBE0": 0.31, "HISS": 0.35}, {"member": "cell 3, site 129 (InGaZn2)", "note": "Its trapped form is shallow in r²SCAN.", "r²SCAN": 0.74, "HSE06": 0.6, "DD-PBE0": 0.23, "HISS": 0.27, "HSE06, relaxed": 0.55}, {"member": "cell 3, site 141 (In2GaZn)", "note": "Its trapped form is shallow in r²SCAN.", "r²SCAN": 0.9, "HSE06": 0.76, "DD-PBE0": 0.41, "HISS": 0.54, "HSE06, relaxed": 0.71}, {"member": "cell 4, site 122 (In3Ga)", "r²SCAN": 1.05, "HSE06": 0.82, "HISS": 0.41, "HSE06, relaxed": 0.74}, {"member": "cell 4, site 167 (In2GaZn)", "note": "Its trapped form is shallow in r²SCAN.", "r²SCAN": 1.19, "HSE06": 0.93, "DD-PBE0": 0.56, "HISS": 0.51, "HSE06, relaxed": 0.9}, {"member": "cell 4, site 78 (InGa2Zn)", "note": "Its trapped form is shallow in r²SCAN.", "r²SCAN": 1.08, "HSE06": 0.77, "DD-PBE0": 0.39, "HISS": 0.27, "HSE06, relaxed": 0.71}, {"member": "cell 5, site 109 (InGa2Zn)", "r²SCAN": 0.54, "HSE06": 0.37, "DD-PBE0": 0.01, "HISS": 0.09, "HSE06, relaxed": 0.33}, {"member": "cell 5, site 117 (In2GaZn)", "r²SCAN": 0.85, "HSE06": 0.62, "DD-PBE0": 0.25, "HISS": 0.25, "HSE06, relaxed": 0.59}, {"member": "cell 5, site 73 (In2Ga)", "note": "Its trapped form is shallow in r²SCAN.", "r²SCAN": 1.22, "HSE06": 1.01, "DD-PBE0": 0.65, "HSE06, relaxed": 0.98}, {"member": "cell 6, site 108 (InGa2)", "note": "Its trapped form is shallow in r²SCAN.", "r²SCAN": 0.78, "HSE06": 0.58, "DD-PBE0": 0.24, "HISS": 0.34, "HSE06, relaxed": 0.51}, {"member": "cell 6, site 118 (GaZn3)", "r²SCAN": 0.96, "HSE06": 0.93, "DD-PBE0": 0.58, "HISS": 0.76, "HSE06, relaxed": 0.88}, {"member": "cell 6, site 150 (InGaZn)", "note": "Its trapped form is shallow in r²SCAN.", "r²SCAN": 0.76, "HSE06": 0.56, "DD-PBE0": 0.21, "HISS": 0.33, "HSE06, relaxed": 0.51}, {"member": "cell 7, site 111 (In2Ga)", "note": "Its trapped form is shallow in r²SCAN.", "r²SCAN": 0.94, "HSE06": 0.72, "DD-PBE0": 0.35, "HISS": 0.36, "HSE06, relaxed": 0.68}, {"member": "cell 7, site 76 (In3)", "r²SCAN": 0.66, "HSE06": 0.47, "DD-PBE0": 0.11, "HISS": 0.17, "HSE06, relaxed": 0.42}, {"member": "cell 7, site 80 (In2Ga2)", "r²SCAN": 1.21, "HSE06": 1.01, "HISS": 0.7, "HSE06, relaxed": 0.97}, {"member": "cell 8, site 107 (InGaZn2)", "note": "Its trapped form is shallow in r²SCAN.", "r²SCAN": 1.09, "HSE06": 0.91, "DD-PBE0": 0.55, "HSE06, relaxed": 0.86}, {"member": "cell 8, site 126 (InGaZn)", "note": "Its defect led to a lower form of the cell.", "HSE06": 0.88, "DD-PBE0": 0.51, "HISS": 0.54, "HSE06, relaxed": 0.84}, {"member": "cell 8, site 85 (In4)", "r²SCAN": 0.58, "HSE06": 0.33, "DD-PBE0": -0.04, "HISS": -0.04, "HSE06, relaxed": 0.27}]}, {"quantity": "the level (+1/−1) from the conduction edge once each charge has made the most downhill of its lowest few hops, if any, in eV"}, {"quantity": "the formation energy at charge +1, in eV"}, {"quantity": "the formation energy at charge −1, in eV"}, {"quantity": "the energy of filling the same site's vacancy from H₂, from charge 0 to +1, for each H and with electrons at the conduction edge, in eV"}, {"quantity": "the energy of filling the same site's vacancy from H₂, from charge +2 to +1, for each H and with electrons at the conduction edge, in eV"}, {"quantity": "the barrier of the lowest hop found at charge +1 (from H on metal to a hydroxyl), in eV"}, {"quantity": "the barrier of the lowest hop found at charge +1 (H moves among the metals), in eV"}, {"quantity": "the barrier of the lowest hop found at charge +1 (the O about the H rearrange), in eV"}]}